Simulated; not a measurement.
{"formula": "AgGa5Al2", "space_group": "P1", "property": "electric field gradients and quadrupole couplings", "method": {"name": "r²SCAN", "program": "dft", "known_error": "In our tests on 74 crystals, 83 quadrupole couplings of various elements lay typically 10% from the measured ones, and within 25% four times in five, though small ones can be far off."}, "notes": ["The gradients are for atoms at rest. Vzz is the tensor's principal value of largest size. A coupling is the size of eQVzz/h, for the isotope's tabulated quadrupole moment Q (Stone, IAEA, INDC(NDS)-0833, 2021). A site's number counts its element's sites in the structure's order."], "caution": "Some of these results are doubtful; see the notes after them.", "values": {"sites": {"Ag": {"Vzz_1e21_V_per_m2": 2.03, "asymmetry": 0.38}, "Ga1": {"Vzz_1e21_V_per_m2": -2.69, "asymmetry": 0.57, "isotope": "69Ga", "quadrupole_coupling_size_MHz": 11.1, "highest_NQR_line_MHz": 5.85}, "Ga2": {"Vzz_1e21_V_per_m2": -2.81, "asymmetry": 0.54, "isotope": "69Ga", "quadrupole_coupling_size_MHz": 11.6, "highest_NQR_line_MHz": 6.09}, "Ga3": {"Vzz_1e21_V_per_m2": 2.82, "asymmetry": 0.85, "isotope": "69Ga", "quadrupole_coupling_size_MHz": 11.7, "highest_NQR_line_MHz": 6.49}, "Ga4": {"Vzz_1e21_V_per_m2": 3.91, "asymmetry": 0.19, "isotope": "69Ga", "quadrupole_coupling_size_MHz": 16.2, "highest_NQR_line_MHz": 8.14}, "Ga5": {"Vzz_1e21_V_per_m2": 3.6, "asymmetry": 0.4, "isotope": "69Ga", "quadrupole_coupling_size_MHz": 14.9, "highest_NQR_line_MHz": 7.64}, "Al1": {"Vzz_1e21_V_per_m2": -1.22, "asymmetry": 0.68, "Vzz_axis": "at 38° to its shortest bond (to Ga)", "isotope": "27Al", "quadrupole_coupling_size_MHz": 4.31, "highest_NQR_line_MHz": 1.2}, "Al2": {"Vzz_1e21_V_per_m2": -1.05, "asymmetry": 0.88, "Vzz_axis": "at 31° to its shortest bond (to Ga)", "isotope": "27Al", "quadrupole_coupling_size_MHz": 3.73, "highest_NQR_line_MHz": 1.01}}}, "structure": {"cell": {"a": 5.383, "b": 5.271, "c": 5.617, "alpha": 74.92, "beta": 74.41, "gamma": 69.62}, "sites": [["Ag", "1a", 0, 0, 0], ["Ga", "1a", -0.0112, 0.9806, 0.5049], ["Ga", "1a", 0.4637, 0.991, 0.6297], ["Ga", "1a", 0.4782, 0.9708, 0.1325], ["Ga", "1a", 0.4735, 0.4945, 1.0027], ["Ga", "1a", 0.9465, 0.4812, 0.1441], ["Al", "1a", 0.4692, 0.515, 0.5013], ["Al", "1a", 0.9511, 0.4663, 0.6409]], "relaxed_in": "r²SCAN", "starting_structure": "a calculated one from the Alexandria database"}, "ground_state": {"method": "r²SCAN", "program": "dft", "energy_above_hull_meV_per_atom": 98, "magnetic_order": "none"}, "notes_on_the_results": {"notes": ["By Löwdin's projections, Al1's p orbital along the axis of Vzz holds 0.68 electrons, and the two across it 0.61 each on average; Al2's p orbital along the axis of Vzz holds 0.70 electrons, and the two across it 0.63 each on average. These counts move charge from anions to cations, so they compare only between sites with like neighbours, and to about 0.03 electron. In our tests an imbalance of under 0.2 electron followed the gradient poorly.", "At Ag, Ga1, Ga2, Ga3, Ga4 and Ga5, a coarser mesh of k-points may change the gradient by up to a quarter, or by 0.04 × 10²¹ V/m² where it is small.", "Where the asymmetry is near 1, Vzz's sign and axis say little."]}, "run_times": {"this_property": ["r²SCAN single point with electric field gradients, 2 runs (8 atoms): 46 s (1,430 k-points) and 79 s (3,072 k-points) on 16 vCPUs (AMD EPYC).", "r²SCAN single point (8 atoms, 700 k-points): 32 s on 16 vCPUs (AMD EPYC).", "Together these used 42 vCPU-minutes."]}}